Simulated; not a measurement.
{"material": "amorphous SiO₂/largely crystalline HfO₂ with an oxide layer of 50% P and 50% Zr", "family": "dipole layers between amorphous silica and largely crystalline hafnia", "design": {"dopant": "Zr", "codopant": "P", "share": 50}, "added_cations_1e14_per_cm2": {"P": 3.63, "Zr": 3.63}, "method": "Learned potentials made this structure. NEP89 quenched the two films, and PET-MAD relaxed them, and then, with every mass set to 25 u, melted the middle of the stack at 5000 K, held it at 3200 K for 4.5 ps, cooled it to 1400 K in 9 ps and then to 100 K, and relaxed it. r²SCAN at 500 eV (PAW, Γ point, dipole correction) then relaxed it for up to 12 steps, towards 0.12 eV/Å. Atoms tagged 0 stayed where the potentials put them, and those tagged 2 moved as one body. The undoped stacks' and crystalline oxides' values were calculated beforehand in the DFT code, with the same PAW files. A threshold shift is the vacuum step of a blank, which is the same stack with a layer of HfO₂, less this stack's. In trials with P alone, no chain of bonds joined the silica to the hafnia in 3 of 16 cells. The shift of such a cell is that of two separate faces with the oxide between them, and not of a bonded gate stack.", "check_against_measurements": "This method missed its check: for six elements, differences between mean shifts were 0.32 V off, where 0.25 was allowed and predicting no change gives 0.44. That supports a large change's direction, and not its size. The other quantities are unchecked. No measured shift was compared for P. No measured shift was compared for Zr.", "limits": "There is no silicon channel, gate metal or fixed charge, and the layer was put at the interface by hand. The potentials have no explicit long-range electrostatics. PET-MAD's energies favour large dipoles more than r²SCAN's do, so it probably exaggerates differences between layers. The slab's free faces can set its gap. The melt's height is fixed by an assumed volume for each oxide, which the added thickness mostly repeats.", "note": "This is one small glass. Its step scatters from glass to glass by 0.6 to 1.2 V, depending on the layer, so only the mean of many is a prediction. A state's shares are as the DFT code divides it among the atoms, and another division would give other shares.", "zero_of_the_shifts": "The blank only adds HfO₂ to HfO₂, which should shift nothing, yet its vacuum step lies 0.26 ± 0.05 V from that of the stack with no layer, for an unknown cause. So the zero of these shifts is unsure by about that much, and those from the blank were mostly more negative than the measured ones.", "threshold_shift_of_all_cells_V": {"mean": -0.347, "standard_error": 0.082, "cells": 127, "mean_from_the_stack_with_no_layer": -0.082}, "r2SCAN": {"vacuum_step_hafnia_less_silica_eV": -0.862, "slab_gap_eV": 3.909, "highest_filled_state_shares": {"O": 0.95, "Si": 0.0, "Hf": 0.05, "Zr": 0.0, "P": 0.0}, "lowest_empty_state_shares": {"O": 0.34, "Si": 0.0, "Hf": 0.29, "Zr": 0.36, "P": 0.0}, "threshold_shift_V": -1.0, "largest_force_left_eV_per_angstrom": 0.137, "dopants": {"P": {"effective_coordination_number": 3.93, "oxygen_bond_angstrom": 1.536, "share_of_its_oxygens_on_Si": 0.07, "share_of_its_oxygens_on_Hf": 0.73}, "Zr": {"effective_coordination_number": 4.59, "oxygen_bond_angstrom": 2.03, "share_of_its_oxygens_on_Si": 0.39, "share_of_its_oxygens_on_Hf": 0.56}}, "Si_O_Si_bridges": 43, "oxygens_on_one_Si": 10, "O_O_bonds": 0}, "structure_from_the_learned_potentials": {"cell_angstrom": [10.5, 10.5, 30.0], "elements": "O O O O Si O Si O O O O O Si O O Si Si Si O Si Si O O O Si O Si O O Si O O O Si O O O O O Si Si O O Si O O O O O Si Si O O O O O O Si Si O Si O O O Si Si O O Si O O Si O Hf Hf O O O O O O O O O O O O Hf O O Hf Hf O O O Hf Hf O O Hf O Hf Hf O Hf Hf Hf Hf O O Hf O Hf O O O O O O O O O O Hf O O O O Hf Hf Hf Hf O O O O Hf O Hf O O Hf O O Zr Zr O Zr O O O O O P O Zr O O O O P O O P O P O O O O", "tags": "01001111001000010100011011110001001000001110110010001011111100011010110121211222221112211222122211121112112111222212111121112122211212222221211111111111111111111111111111", "positions_angstrom": [[7.958, 3.794, 7.752], [6.25, 8.761, 10.161], [5.118, 6.359, 5.452], [9.864, 5.05, 6.201], [2.962, 9.606, 9.681], [0.778, 2.766, 9.891], [3.029, 4.461, 11.109], [8.05, 0.69, 12.984], [9.252, 0.925, 7.903], [0.346, 1.408, 5.77], [4.39, 3.898, 11.762], [6.62, 9.999, 7.766], [1.799, 3.466, 8.714], [5.679, 4.941, 7.54], [5.818, 0.955, 5.593], [9.236, 7.034, 12.258], [1.825, 1.175, 6.448], [6.672, 7.404, 10.928], [1.164, 7.209, 6.659], [4.845, 2.131, 6.143], [5.746, 4.946, 5.908], [6.264, 3.811, 9.812], [6.254, 1.975, 11.618], [1.703, 10.051, 6.453], [0.988, 1.259, 10.531], [5.276, 6.87, 11.515], [10.261, 9.043, 14.458], [6.882, 4.38, 12.376], [5.318, 7.782, 7.781], [0.31, 5.913, 7.233], [3.46, 8.271, 6.107], [1.711, 4.175, 11.989], [8.858, 8.914, 8.932], [5.643, 9.071, 8.715], [3.241, 8.643, 10.931], [2.117, 8.838, 8.532], [7.311, 4.863, 5.443], [4.976, 3.59, 5.391], [1.847, 2.175, 7.736], [2.095, 8.552, 6.933], [9.037, 7.37, 9.413], [0.093, 0.06, 13.924], [7.824, 0.471, 10.211], [9.296, 1.217, 6.274], [9.986, 8.017, 13.268], [3.079, 3.827, 9.585], [4.357, 10.012, 9.033], [9.771, 6.56, 8.258], [7.587, 6.676, 9.765], [6.4, 3.652, 8.224], [5.002, 7.804, 6.181], [8.697, 2.614, 5.697], [9.91, 7.224, 10.786], [8.28, 0.032, 5.724], [10.358, 0.203, 10.145], [8.904, 2.56, 11.242], [2.975, 6.057, 10.859], [9.015, 0.008, 9.234], [7.773, 1.4, 11.551], [3.218, 7.416, 13.16], [6.719, 10.214, 6.128], [3.318, 1.574, 5.87], [5.481, 2.404, 7.653], [1.059, 1.602, 12.169], [1.428, 0.924, 13.632], [8.514, 4.124, 6.255], [2.363, 0.52, 10.182], [6.064, 8.851, 5.504], [5.936, 3.548, 11.387], [7.692, 7.548, 12.179], [1.253, 4.799, 7.965], [3.692, 7.259, 11.629], [6.284, 2.444, 22.785], [9.016, 9.326, 20.45], [7.749, 2.441, 24.178], [6.671, 8.072, 17.238], [8.905, 4.81, 15.926], [1.031, 5.944, 22.788], [1.032, 9.448, 22.785], [1.034, 2.447, 22.795], [9.007, 9.457, 22.587], [3.795, 7.698, 24.544], [9.98, 9.09, 18.584], [9.752, 0.621, 20.895], [4.12, 5.349, 16.327], [6.601, 4.19, 24.607], [3.758, 9.458, 22.588], [9.056, 2.506, 20.38], [4.194, 0.598, 17.014], [3.794, 4.196, 24.554], [5.171, 7.692, 23.078], [7.754, 5.941, 24.176], [7.37, 2.12, 19.219], [1.356, 7.697, 24.597], [9.01, 2.445, 22.596], [5.165, 0.694, 23.077], [8.403, 1.309, 14.846], [2.915, 0.652, 19.215], [2.169, 8.527, 20.15], [10.415, 0.697, 23.08], [10.273, 2.466, 18.922], [6.046, 0.721, 18.198], [1.186, 7.914, 18.665], [6.607, 7.692, 24.603], [6.392, 3.928, 19.219], [3.796, 9.524, 20.522], [7.754, 9.446, 24.174], [0.972, 4.044, 18.974], [5.014, 9.537, 18.882], [0.645, 6.098, 19.344], [2.504, 5.944, 24.174], [6.281, 9.443, 22.788], [2.502, 2.445, 24.182], [9.041, 4.196, 24.551], [10.288, 4.166, 20.919], [1.35, 0.694, 24.606], [7.118, 2.748, 14.963], [4.762, 6.452, 18.384], [7.812, 4.358, 20.495], [5.028, 7.934, 20.915], [9.041, 0.694, 24.552], [10.155, 7.761, 20.978], [2.072, 3.091, 20.268], [9.298, 5.917, 20.44], [6.598, 0.694, 24.603], [3.013, 4.627, 18.507], [3.792, 0.697, 24.55], [1.353, 4.198, 24.609], [10.419, 7.697, 23.075], [3.856, 2.483, 20.397], [6.079, 7.858, 19.227], [10.418, 4.194, 23.083], [5.115, 4.032, 20.766], [9.008, 5.947, 22.591], [9.046, 7.698, 24.544], [3.761, 5.942, 22.591], [2.503, 9.449, 24.172], [3.759, 2.449, 22.596], [5.166, 4.19, 23.082], [9.278, 4.884, 18.43], [6.282, 5.94, 22.792], [7.808, 4.408, 14.134], [7.825, 7.326, 20.016], [4.834, 0.753, 20.985], [10.274, 3.636, 12.184], [8.383, 9.084, 17.232], [7.043, 5.333, 17.598], [2.922, 8.656, 14.634], [9.462, 2.995, 13.852], [9.378, 5.467, 12.733], [1.018, 8.474, 15.275], [1.513, 2.141, 14.76], [5.021, 2.482, 18.644], [0.891, 2.232, 16.217], [7.469, 9.764, 19.137], [5.679, 6.696, 16.071], [2.705, 10.475, 13.756], [4.561, 8.213, 15.516], [8.947, 9.432, 15.324], [2.42, 6.817, 17.422], [8.598, 5.515, 17.216], [9.004, 6.999, 17.127], [1.754, 1.229, 17.068], [2.871, 0.31, 17.705], [9.992, 1.656, 16.173], [3.504, 5.774, 17.672], [2.345, 9.403, 17.497], [6.774, 6.031, 14.687], [1.08, 3.587, 16.821], [7.336, 0.413, 16.689]]}, "structure_after_r2SCAN": {"cell_angstrom": [10.5, 10.5, 30.0], "elements": "O O O O Si O Si O O O O O Si O O Si Si Si O Si Si O O O Si O Si O O Si O O O Si O O O O O Si Si O O Si O O O O O Si Si O O O O O O Si Si O Si O O O Si Si O O Si O O Si O Hf Hf O O O O O O O O O O O O Hf O O Hf Hf O O O Hf Hf O O Hf O Hf Hf O Hf Hf Hf Hf O O Hf O Hf O O O O O O O O O O Hf O O O O Hf Hf Hf Hf O O O O Hf O Hf O O Hf O O Zr Zr O Zr O O O O O P O Zr O O O O P O O P O P O O O O", "tags": "01001111001000010100011011110001001000001110110010001011111100011010110121211222221112211222122211121112112111222212111121112122211212222221211111111111111111111111111111", "positions_angstrom": [[7.958, 3.794, 7.752], [6.27, 8.776, 10.148], [5.118, 6.359, 5.452], [9.864, 5.05, 6.201], [2.972, 9.591, 9.687], [0.78, 2.775, 9.874], [3.113, 4.515, 11.077], [8.148, 0.768, 12.947], [9.252, 0.925, 7.903], [0.346, 1.408, 5.77], [4.429, 3.889, 11.749], [6.62, 9.999, 7.766], [1.799, 3.466, 8.714], [5.679, 4.941, 7.54], [5.818, 0.955, 5.593], [9.37, 7.132, 12.232], [1.825, 1.175, 6.448], [6.741, 7.498, 11.016], [1.164, 7.209, 6.659], [4.845, 2.131, 6.143], [5.746, 4.946, 5.908], [6.278, 3.814, 9.803], [6.304, 2.011, 11.629], [1.703, 10.051, 6.453], [1.01, 1.251, 10.486], [5.364, 7.051, 11.727], [10.334, 9.128, 14.433], [6.921, 4.459, 12.323], [5.318, 7.782, 7.781], [0.31, 5.913, 7.233], [3.46, 8.271, 6.107], [1.77, 4.252, 11.918], [8.858, 8.914, 8.932], [5.643, 9.071, 8.715], [3.248, 8.676, 10.968], [2.117, 8.838, 8.532], [7.311, 4.863, 5.443], [4.976, 3.59, 5.391], [1.847, 2.175, 7.736], [2.095, 8.552, 6.933], [9.068, 7.384, 9.428], [0.215, 0.094, 13.812], [7.832, 0.493, 10.198], [9.296, 1.217, 6.274], [10.2, 7.999, 13.3], [3.087, 3.87, 9.558], [4.357, 10.012, 9.033], [9.771, 6.56, 8.258], [7.636, 6.694, 9.869], [6.4, 3.652, 8.224], [5.002, 7.804, 6.181], [8.697, 2.614, 5.697], [10.024, 7.321, 10.751], [8.28, 0.032, 5.724], [10.366, 0.203, 10.134], [8.939, 2.606, 11.184], [3.163, 6.115, 10.896], [9.017, 0.006, 9.231], [7.823, 1.448, 11.521], [3.166, 7.503, 13.25], [6.719, 10.214, 6.128], [3.318, 1.574, 5.87], [5.481, 2.404, 7.653], [1.159, 1.621, 12.088], [1.562, 0.939, 13.538], [8.514, 4.124, 6.255], [2.374, 0.531, 10.102], [6.064, 8.851, 5.504], [5.978, 3.573, 11.383], [7.858, 7.748, 12.171], [1.253, 4.799, 7.965], [3.745, 7.344, 11.752], [6.531, 2.797, 22.509], [9.334, 9.681, 20.199], [7.995, 2.795, 23.902], [6.905, 8.395, 17.041], [9.118, 5.03, 15.74], [1.278, 6.298, 22.512], [1.278, 9.802, 22.509], [1.28, 2.801, 22.519], [9.253, 9.811, 22.311], [4.042, 8.051, 24.268], [10.247, 9.438, 18.32], [10.072, 0.975, 20.633], [4.516, 5.653, 15.931], [6.848, 4.543, 24.331], [4.005, 9.812, 22.313], [9.36, 2.865, 20.119], [4.598, 1.013, 16.781], [4.04, 4.549, 24.279], [5.418, 8.046, 22.802], [8.0, 6.294, 23.901], [7.654, 2.46, 19.036], [1.603, 8.05, 24.321], [9.256, 2.798, 22.32], [5.412, 1.048, 22.801], [8.576, 1.463, 14.756], [3.212, 0.916, 18.906], [2.466, 8.823, 19.492], [10.662, 1.051, 22.804], [10.541, 2.799, 18.635], [6.319, 1.059, 18.088], [1.407, 8.259, 18.016], [6.853, 8.046, 24.327], [6.684, 4.273, 19.02], [3.986, 9.819, 20.224], [8.0, 9.799, 23.898], [1.192, 4.408, 18.598], [5.268, 9.827, 18.638], [0.883, 6.532, 18.847], [2.75, 6.298, 23.898], [6.527, 9.797, 22.512], [2.749, 2.799, 23.906], [9.288, 4.55, 24.275], [10.601, 4.55, 20.604], [1.596, 1.048, 24.33], [7.3, 2.917, 14.9], [4.947, 6.81, 18.03], [8.096, 4.699, 20.291], [5.225, 8.241, 20.653], [9.287, 1.047, 24.276], [10.428, 8.093, 20.731], [2.378, 3.48, 19.84], [9.582, 6.29, 20.157], [6.845, 1.048, 24.327], [3.134, 5.05, 17.968], [4.038, 1.051, 24.275], [1.599, 4.552, 24.333], [10.665, 8.051, 22.799], [4.123, 2.833, 20.151], [6.301, 8.144, 18.997], [10.664, 4.547, 22.807], [5.359, 4.396, 20.522], [9.255, 6.3, 22.315], [9.292, 8.052, 24.268], [4.007, 6.296, 22.315], [2.749, 9.802, 23.896], [4.005, 2.803, 22.32], [5.412, 4.544, 22.806], [9.501, 5.182, 18.212], [6.529, 6.294, 22.516], [7.971, 4.543, 14.014], [8.095, 7.64, 19.712], [5.089, 1.061, 20.682], [10.36, 3.689, 12.054], [8.605, 9.386, 17.071], [7.275, 5.669, 17.377], [3.035, 8.717, 14.82], [9.609, 3.093, 13.756], [9.454, 5.53, 12.596], [0.954, 8.653, 15.493], [1.68, 2.257, 14.528], [5.302, 2.857, 18.445], [1.097, 2.471, 15.982], [7.714, 10.074, 18.99], [6.04, 7.049, 15.773], [2.788, 10.445, 13.751], [4.92, 8.534, 15.161], [8.935, 9.6, 15.103], [2.794, 7.238, 16.748], [8.827, 5.808, 16.987], [9.238, 7.28, 16.867], [2.196, 1.802, 16.901], [3.238, 0.723, 17.372], [10.293, 1.702, 16.038], [3.793, 6.13, 17.192], [2.696, 9.866, 16.928], [7.158, 6.313, 14.457], [1.134, 3.902, 16.42], [7.612, 0.712, 16.595]]}, "run_times": ["melt and quench of 2 cells with the learned potential PET-MAD, 64 runs (170 atoms): 2,089 to 5,265 s each on 4 vCPUs (AMD EPYC, Intel Xeon).", "r²SCAN relaxation, 128 runs (170 atoms): 126 to 1,198 s each on 16 vCPUs (AMD EPYC, Intel Xeon).", "HSE06 single point, 4 runs (170 atoms): 763 to 935 s each on 16 vCPUs (Intel Xeon)."]}